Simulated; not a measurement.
{"formula": "PaBrCl4", "space_group": "Pnnm", "property": "orbital make-up of the electronic states", "method": {"name": "r²SCAN+rVV10, with Löwdin's projections of the states", "program": "our DFT code", "known_error": "In our tests on 61 crystals, our DFT code and VASP agreed within 0.05 eV on a centre and 1 point on a share nine times in ten, but another choice of orbitals often changes a share by 10 to 60% of itself, and typically moves a centre by 0.1 eV, or by 0.3 for an early metal's d and 0.7 for a metal's p."}, "notes": ["Our DFT code projects the states on free atoms' orbitals, made orthogonal by Löwdin's method, and our own script averages over energy, so counts and shares are approximate.", "A shell's centre is the mean energy of the middle 80% of its filled states, over all its element's atoms, and its marks are the means around their 10% and 90% points. Its count includes its share of the bonds, so a formally empty shell has one too.", "Energies are from the valence-band top, and states are counted down to −12 eV, or −17 for Pa 6d, Br 4p and Cl 3p. A shell may have gaps between its marks, so its centre is a mean and needn't be a level. Weight in a distant band can pull a mark far out, and the centre too.", "In reality the 5f states of Pa are much changed by spin–orbit coupling and by correlation, which are left out, so their figures are only a rough guide.", "The shares of the highest filled and the lowest empty state are means over any states that are degenerate with them. Those within 0.3 eV can differ, since a flatter band nearby can outweigh that state.", "The rest of the states lies in shells that aren't named, such as most elements' outer s, or in no orbital, as between the atoms. Most metals' empty p shells aren't projected on, so their neighbours' counts and shares take in part of that weight.", "The d shell of Pa is wide enough to take in part of the neighbours' states, so its weight in the filled states can be too high.", "These states are calculated without spin–orbit coupling, which would split Br 4p.", "The remaining notes are on the crystal's structure and ground state.", "Few compounds of Pa have been made, so a missing competing phase is likelier than usual.", "Where empty 5f levels set the gap, that in r²SCAN+rVV10 can be far narrower than a hybrid functional's, and we haven't tested it against measurement.", "With spin–orbit coupling a gap in r²SCAN+rVV10 is usually too narrow, so it needn't be nearer the real one than the gap without."], "values": {"filled_shells": {"Pa 6d": {"electrons_per_atom": 2.5, "centre_eV": null, "lower_mark_eV": null, "upper_mark_eV": -1.4}, "Pa 5f": {"electrons_per_atom": 1.6, "centre_eV": -0.96, "lower_mark_eV": -1.6, "upper_mark_eV": -0.5}, "Br 4p": {"electrons_per_atom": 5.2, "centre_eV": -1.31, "lower_mark_eV": -2.8, "upper_mark_eV": -0.3}, "Cl 3p": {"electrons_per_atom": 5.1, "centre_eV": -1.23, "lower_mark_eV": -2.5, "upper_mark_eV": -0.3}}, "shares_within_0.3_eV_of_the_valence_band_top_percent": {"Cl 3p": 80, "Br 4p": 19, "Pa 5f": 1}, "shares_within_0.3_eV_of_the_conduction_band_bottom_percent": {"Pa 5f": 94, "Cl 3p": 3, "Br 4p": 1, "the rest": 1}, "shares_of_the_highest_filled_state_percent": {"Cl 3p": 83, "Br 4p": 16}, "shares_of_the_lowest_empty_state_percent": {"Pa 5f": 99}}, "structure": {"cell": {"a": 6.904, "b": 10.916, "c": 5.714}, "sites": [["Pa", "2a", 0, 0, 0], ["Br", "2b", 0, 0, 0.5], ["Cl", "4g", 0.1791, 0.1982, 0], ["Cl", "4g", 0.3132, 0.8875, 0]], "relaxed_in": "r²SCAN+rVV10", "starting_structure": "a calculated one from the Alexandria database"}, "ground_state": {"method": "r²SCAN+rVV10", "program": "our DFT code", "energy_above_hull_meV_per_atom": 76, "magnetic_order": "none"}, "notes_on_the_results": {"notes": ["Part of Pa 6d lies far down, among the s bands, which pull its lower mark down to −13.7 eV, and can pull its centre too, which comes out at −4.19 eV, so neither is given as a value.", "The remaining notes are on the crystal's structure and ground state.", "The crystal's relaxation began in space group P2_1/c with 12 atoms in the primitive cell, and ended within 0.03 Å of the higher symmetry of space group Pnnm."]}, "run_times": {"this_property": ["Our DFT code, r²SCAN+rVV10 single point with density of states (12 atoms, 60 k-points, 400-point k-mesh for the density of states): 16 s on 16 vCPUs (AMD EPYC)."]}}